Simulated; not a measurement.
{"material": "amorphous SiO₂/largely crystalline HfO₂ with an oxide layer of 50% Ca and 50% U", "family": "dipole layers between amorphous silica and largely crystalline hafnia", "design": {"dopant": "U", "codopant": "Ca", "share": 50}, "added_cations_1e14_per_cm2": {"Ca": 3.63, "U": 3.63}, "method": "Learned potentials made this structure. NEP89 quenched the two films, and PET-MAD relaxed them, and then, with every mass set to 25 u, melted the middle of the stack at 5000 K, held it at 3200 K for 4.5 ps, cooled it to 1400 K in 9 ps and then to 100 K, and relaxed it. r²SCAN at 500 eV (PAW, Γ point, dipole correction) then relaxed it for up to 12 steps, towards 0.12 eV/Å. Atoms tagged 0 stayed where the potentials put them, and those tagged 2 moved as one body. The undoped stacks' and crystalline oxides' values were calculated beforehand in the DFT code, with the same PAW files. A threshold shift is the vacuum step of a blank, which is the same stack with a layer of HfO₂, less this stack's.", "check_against_measurements": "This method missed its check: for six elements, differences between mean shifts were 0.32 V off, where 0.25 was allowed and predicting no change gives 0.44. That supports a large change's direction, and not its size. The other quantities are unchecked. No measured shift was compared for Ca. No measured shift was compared for U.", "limits": "There is no silicon channel, gate metal or fixed charge, and the layer was put at the interface by hand. The potentials have no explicit long-range electrostatics. PET-MAD's energies favour large dipoles more than r²SCAN's do, so it probably exaggerates differences between layers. The slab's free faces can set its gap. The melt's height is fixed by an assumed volume for each oxide, which the added thickness mostly repeats.", "note": "This is one small glass. Its step scatters from glass to glass by 0.6 to 1.2 V, depending on the layer, so only the mean of many is a prediction. A state's shares are as the DFT code divides it among the atoms, and another division would give other shares.", "zero_of_the_shifts": "The blank only adds HfO₂ to HfO₂, which should shift nothing, yet its vacuum step lies 0.26 ± 0.05 V from that of the stack with no layer, for an unknown cause. So the zero of these shifts is unsure by about that much, and those from the blank were mostly more negative than the measured ones.", "threshold_shift_of_all_cells_V": {"mean": -0.321, "standard_error": 0.074, "cells": 124, "mean_from_the_stack_with_no_layer": -0.041}, "r2SCAN": {"vacuum_step_hafnia_less_silica_eV": -1.664, "slab_gap_eV": 1.554, "highest_filled_state_shares": {"Si": 0.04, "O": 0.95, "Hf": 0.0, "U": 0.0, "Ca": 0.02}, "lowest_empty_state_shares": {"Si": 0.0, "O": 0.12, "Hf": 0.0, "U": 0.88, "Ca": 0.0}, "threshold_shift_V": -0.177, "largest_force_left_eV_per_angstrom": 0.069, "dopants": {"Ca": {"effective_coordination_number": 4.51, "oxygen_bond_angstrom": 2.323, "share_of_its_oxygens_on_Si": 0.87, "share_of_its_oxygens_on_Hf": 0.0}, "U": {"effective_coordination_number": 4.84, "oxygen_bond_angstrom": 2.045, "share_of_its_oxygens_on_Si": 0.3, "share_of_its_oxygens_on_Hf": 0.45}}, "Si_O_Si_bridges": 40, "oxygens_on_one_Si": 16, "O_O_bonds": 0}, "structure_from_the_learned_potentials": {"cell_angstrom": [10.5, 10.5, 30.0], "elements": "Si O O O O Si Si O O O Si O Si O O Si Si O Si Si O O O O O O O Si O O Si O O O O O O O Si O Si Si O O Si O Si O O O O Si O O O O Si O O O Si O O Si O O Si O O Si Si Si O O O O Hf O O Hf Hf O O O O O Hf O O O O O Hf O O O Hf O O O O O O Hf O O Hf Hf Hf O O O O O Hf O O Hf Hf Hf O O Hf O O Hf O O O O Hf Hf O O Hf O Hf O Hf Hf O Hf Hf O U O O O O O O U O U Ca O O O O Ca Ca O U O O Ca O O", "tags": "111110100100100011010101010011010011110010011010100100100001111001011011112111211211121112121122212211112122121221111112222221212122112222122222111111111111111111111111", "positions_angstrom": [[7.99, 5.52, 10.345], [4.844, 7.986, 12.306], [2.855, 8.721, 11.042], [6.987, 9.686, 12.146], [6.022, 6.325, 15.094], [1.683, 9.349, 6.172], [9.831, 7.86, 10.403], [3.358, 4.165, 8.767], [4.925, 0.256, 5.929], [8.876, 9.177, 10.385], [9.61, 0.079, 6.356], [5.833, 0.377, 8.396], [2.654, 3.659, 16.457], [0.012, 7.313, 9.048], [5.95, 8.423, 5.6], [5.747, 9.278, 8.666], [7.916, 2.399, 10.246], [0.263, 5.591, 12.878], [7.364, 8.308, 6.444], [4.896, 1.938, 11.196], [2.105, 6.207, 8.015], [0.482, 8.287, 11.489], [8.967, 1.576, 6.178], [4.22, 10.352, 16.956], [4.511, 8.769, 7.72], [5.521, 8.939, 10.166], [7.072, 8.589, 8.027], [4.584, 9.181, 6.126], [8.56, 1.196, 11.16], [9.976, 3.508, 16.647], [1.116, 0.447, 8.477], [4.664, 2.954, 12.422], [8.209, 4.13, 6.868], [3.106, 8.949, 5.448], [5.231, 8.58, 19.707], [1.72, 3.647, 12.662], [6.309, 2.272, 10.482], [4.749, 0.382, 11.831], [8.014, 2.541, 7.1], [8.266, 6.064, 8.768], [8.377, 8.464, 16.943], [0.682, 6.831, 7.643], [0.907, 7.991, 6.565], [1.674, 0.014, 12.683], [5.485, 9.414, 11.701], [1.533, 2.036, 8.462], [8.493, 10.128, 11.697], [8.243, 2.182, 8.672], [1.534, 5.181, 10.455], [2.145, 10.183, 7.483], [6.48, 2.259, 6.692], [1.528, 9.592, 11.38], [10.131, 0.107, 7.913], [10.202, 5.732, 6.987], [6.591, 5.65, 11.066], [7.892, 6.78, 6.275], [8.597, 5.654, 7.218], [3.987, 2.076, 7.502], [8.492, 9.428, 6.036], [9.02, 6.618, 11.1], [1.602, 5.133, 12.099], [3.775, 6.476, 10.07], [8.462, 3.92, 10.56], [5.31, 1.259, 7.133], [0.48, 10.253, 5.478], [3.658, 1.976, 10.11], [3.064, 2.584, 8.7], [1.189, 10.417, 10.006], [2.898, 6.192, 12.436], [2.675, 5.5, 9.335], [3.572, 7.344, 11.444], [7.439, 5.731, 15.655], [6.822, 8.867, 17.36], [8.355, 7.114, 16.044], [1.988, 9.382, 22.738], [0.346, 0.981, 16.698], [7.13, 9.442, 19.4], [7.241, 5.442, 20.88], [8.986, 9.382, 22.736], [3.712, 9.706, 18.941], [1.835, 6.643, 20.363], [3.738, 9.056, 24.55], [3.697, 5.92, 20.803], [5.889, 5.855, 18.724], [0.211, 0.281, 20.877], [1.983, 1.409, 22.536], [0.133, 4.128, 18.56], [0.229, 5.431, 20.902], [3.674, 2.812, 20.5], [5.487, 4.13, 22.736], [8.801, 2.761, 18.582], [8.988, 4.134, 22.74], [5.568, 6.72, 20.413], [0.713, 7.961, 14.95], [3.736, 1.363, 24.491], [0.236, 6.615, 24.501], [3.738, 10.495, 23.02], [5.819, 9.333, 14.714], [7.237, 6.614, 24.496], [1.988, 4.134, 22.735], [3.825, 7.807, 17.494], [7.304, 0.282, 20.904], [3.763, 0.252, 20.831], [5.43, 1.874, 20.454], [0.24, 3.804, 24.55], [0.066, 7.978, 20.519], [5.487, 7.91, 24.126], [0.236, 10.497, 23.021], [5.281, 1.609, 17.148], [7.236, 3.804, 24.552], [8.992, 5.37, 18.867], [0.236, 9.058, 24.549], [8.985, 1.41, 22.54], [0.325, 2.785, 20.114], [7.152, 4.34, 18.854], [9.342, 9.735, 12.99], [7.318, 4.63, 16.808], [8.958, 1.672, 20.375], [9.016, 6.68, 20.389], [8.986, 7.91, 24.127], [8.988, 6.661, 22.542], [3.738, 6.614, 24.498], [5.486, 2.658, 24.126], [5.484, 1.409, 22.54], [0.236, 1.364, 24.493], [2.065, 1.694, 20.45], [7.235, 9.055, 24.551], [8.973, 8.265, 18.483], [5.485, 6.657, 22.543], [2.322, 8.476, 19.73], [8.987, 2.659, 24.126], [1.986, 7.911, 24.13], [9.637, 2.205, 14.438], [7.243, 2.834, 20.552], [0.237, 5.249, 23.027], [5.488, 9.38, 22.734], [3.738, 5.248, 23.025], [7.238, 1.363, 24.497], [0.381, 9.465, 19.231], [7.238, 5.246, 23.024], [1.986, 6.661, 22.545], [1.987, 2.659, 24.122], [7.238, 10.497, 23.023], [3.737, 3.805, 24.55], [9.093, 1.442, 16.754], [8.985, 0.236, 18.862], [8.332, 5.149, 14.386], [3.287, 7.888, 15.052], [1.737, 3.1, 15.211], [8.992, 9.732, 16.15], [1.935, 3.402, 17.883], [1.77, 7.093, 16.431], [1.065, 8.678, 17.409], [4.992, 8.348, 15.983], [5.525, 5.164, 12.873], [4.028, 2.804, 16.211], [5.58, 0.478, 18.933], [1.239, 5.996, 18.47], [0.348, 5.575, 15.509], [0.328, 10.148, 14.525], [9.493, 7.293, 13.536], [7.164, 1.561, 16.418], [10.344, 4.009, 14.567], [7.427, 7.948, 20.627], [1.981, 0.404, 18.906], [2.841, 1.975, 13.392], [2.849, 5.294, 16.228], [5.622, 2.943, 18.573]]}, "structure_after_r2SCAN": {"cell_angstrom": [10.5, 10.5, 30.0], "elements": "Si O O O O Si Si O O O Si O Si O O Si Si O Si Si O O O O O O O Si O O Si O O O O O O O Si O Si Si O O Si O Si O O O O Si O O O O Si O O O Si O O Si O O Si O O Si Si Si O O O O Hf O O Hf Hf O O O O O Hf O O O O O Hf O O O Hf O O O O O O Hf O O Hf Hf Hf O O O O O Hf O O Hf Hf Hf O O Hf O O Hf O O O O Hf Hf O O Hf O Hf O Hf Hf O Hf Hf O U O O O O O O U O U Ca O O O O Ca Ca O U O O Ca O O", "tags": "111110100100100011010101010011010011110010011010100100100001111001011011112111211211121112121122212211112122121221111112222221212122112222122222111111111111111111111111", "positions_angstrom": [[7.972, 5.537, 10.323], [4.844, 7.985, 12.287], [2.84, 8.694, 11.006], [7.018, 9.682, 12.086], [6.009, 6.355, 14.822], [1.683, 9.349, 6.172], [9.809, 7.89, 10.364], [3.358, 4.165, 8.767], [4.925, 0.256, 5.929], [8.888, 9.226, 10.318], [9.61, 0.079, 6.356], [5.833, 0.377, 8.396], [2.622, 3.68, 16.226], [0.012, 7.313, 9.048], [5.95, 8.423, 5.6], [5.747, 9.278, 8.666], [7.913, 2.431, 10.231], [0.243, 5.652, 12.805], [7.364, 8.308, 6.444], [4.902, 1.932, 11.17], [2.105, 6.207, 8.015], [0.463, 8.283, 11.462], [8.967, 1.576, 6.178], [4.204, 10.369, 16.6], [4.511, 8.769, 7.72], [5.51, 8.928, 10.162], [7.072, 8.589, 8.027], [4.584, 9.181, 6.126], [8.565, 1.242, 11.149], [9.916, 3.534, 16.376], [1.116, 0.447, 8.477], [4.633, 2.956, 12.386], [8.209, 4.13, 6.868], [3.106, 8.949, 5.448], [5.181, 8.637, 19.361], [1.629, 3.672, 12.587], [6.308, 2.299, 10.468], [4.773, 0.385, 11.818], [8.014, 2.541, 7.1], [8.266, 6.064, 8.768], [8.344, 8.479, 16.64], [0.682, 6.831, 7.643], [0.907, 7.991, 6.565], [1.708, -0.002, 12.64], [5.502, 9.412, 11.693], [1.533, 2.036, 8.462], [8.505, 10.168, 11.632], [8.243, 2.182, 8.672], [1.5, 5.204, 10.412], [2.145, 10.183, 7.483], [6.48, 2.259, 6.692], [1.523, 9.57, 11.345], [10.131, 0.107, 7.913], [10.202, 5.732, 6.987], [6.557, 5.656, 11.005], [7.892, 6.78, 6.275], [8.597, 5.654, 7.218], [3.987, 2.076, 7.502], [8.492, 9.428, 6.036], [8.971, 6.668, 11.075], [1.581, 5.172, 12.038], [3.789, 6.452, 10.07], [8.462, 3.948, 10.548], [5.31, 1.259, 7.133], [0.48, 10.253, 5.478], [3.651, 1.966, 10.109], [3.064, 2.584, 8.7], [1.18, 10.415, 10.001], [2.89, 6.178, 12.402], [2.675, 5.5, 9.335], [3.582, 7.341, 11.423], [7.416, 5.743, 15.379], [6.786, 8.871, 17.035], [8.334, 7.132, 15.736], [1.948, 9.453, 22.369], [0.286, 1.024, 16.532], [7.064, 9.504, 19.065], [7.207, 5.51, 20.509], [8.947, 9.453, 22.368], [3.661, 9.763, 18.591], [1.813, 6.718, 20.025], [3.699, 9.127, 24.182], [3.661, 5.981, 20.45], [5.822, 5.894, 18.376], [0.174, 0.332, 20.503], [1.944, 1.481, 22.168], [0.093, 4.214, 18.321], [0.196, 5.475, 20.493], [3.634, 2.881, 20.15], [5.448, 4.202, 22.368], [8.755, 2.818, 18.273], [8.948, 4.205, 22.371], [5.524, 6.782, 20.052], [0.675, 7.915, 14.7], [3.697, 1.434, 24.122], [0.196, 6.686, 24.132], [3.699, 10.566, 22.651], [5.782, 9.409, 14.451], [7.198, 6.685, 24.127], [1.949, 4.205, 22.366], [3.785, 7.846, 17.186], [7.243, 0.347, 20.548], [3.73, 0.326, 20.463], [5.374, 1.926, 20.105], [0.2, 3.875, 24.181], [0.045, 8.031, 20.173], [5.447, 7.981, 23.758], [0.197, 10.568, 22.652], [5.276, 1.64, 16.806], [7.196, 3.876, 24.183], [8.944, 5.439, 18.507], [0.197, 9.129, 24.181], [8.945, 1.482, 22.171], [0.263, 2.839, 19.828], [7.098, 4.389, 18.544], [9.371, 9.769, 12.905], [7.274, 4.633, 16.508], [8.898, 1.722, 20.039], [8.972, 6.763, 20.02], [8.947, 7.982, 23.758], [8.949, 6.733, 22.174], [3.699, 6.685, 24.13], [5.447, 2.73, 23.757], [5.445, 1.48, 22.171], [0.197, 1.435, 24.124], [2.026, 1.767, 20.085], [7.196, 9.126, 24.182], [8.958, 8.286, 18.16], [5.445, 6.728, 22.174], [2.292, 8.544, 19.409], [8.948, 2.73, 23.757], [1.947, 7.982, 23.762], [9.554, 2.174, 14.288], [7.188, 2.894, 20.224], [0.198, 5.32, 22.659], [5.449, 9.452, 22.366], [3.698, 5.319, 22.656], [7.198, 1.434, 24.128], [0.356, 9.519, 18.881], [7.198, 5.317, 22.656], [1.946, 6.733, 22.177], [1.948, 2.73, 23.754], [7.199, 10.568, 22.654], [3.697, 3.876, 24.182], [9.029, 1.48, 16.458], [8.904, 0.276, 18.522], [8.315, 5.137, 14.131], [3.244, 7.917, 14.764], [1.653, 3.086, 15.04], [8.978, 9.747, 15.874], [1.902, 3.454, 17.659], [1.758, 7.087, 16.132], [1.08, 8.739, 17.074], [4.958, 8.376, 15.682], [5.477, 5.12, 12.775], [3.962, 2.796, 15.907], [5.54, 0.524, 18.57], [1.231, 6.064, 18.126], [0.349, 5.538, 15.4], [0.373, 10.134, 14.434], [9.381, 7.351, 13.371], [7.117, 1.579, 16.044], [10.313, 4.011, 14.341], [7.378, 8.012, 20.277], [1.955, 0.466, 18.549], [2.811, 1.971, 13.281], [2.89, 5.287, 15.945], [5.586, 2.979, 18.22]]}, "run_times": ["melt and quench of 2 cells with the learned potential PET-MAD, 64 runs (168 atoms): 3,967 to 7,503 s each on 4 vCPUs (AMD EPYC).", "r²SCAN relaxation, 128 runs (168 atoms): 435 to 2,648 s each on 16 vCPUs (AMD EPYC, Intel Xeon).", "HSE06 single point, 4 runs (168 atoms): 721 to 2,052 s each on 16 vCPUs (AMD EPYC, Intel Xeon)."]}